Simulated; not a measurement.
{"formula": "Na4Pm3ErS8", "space_group": "R-3m", "property": "band gap", "method": {"name": "HSE06, without phonons or spin–orbit coupling", "program": "our DFT code", "known_error": "In our tests on six semiconductors with 4f electrons in the core, HSE06's gap was narrower than the measured one, mostly an edge of absorption, by 0.35 eV on average and by up to 0.6."}, "notes": ["Whether the gap is direct is left open, since the calculated cell is nearly 4 copies of a smaller one, whose bands it folds together.", "Real 4f levels can lie within the gap, and absorb light below it.", "The remaining notes are on the crystal's structure and ground state.", "Pm and Er are calculated as trivalent, with their 4f electrons held in the core, so those moments and levels are left out. Their PAW files are pslibrary's, regenerated with an added f projector that was set by agreement with VASP."], "values": {"band_gap_eV": 3.07, "gap_type": null, "least_direct_gap_eV": null}, "structure": {"cell": {"a": 8.105, "c": 19.905}, "sites": [["Na", "3a", 0, 0, 0], ["Na", "9e", 0.5, 0, 0], ["Pm", "9d", 0.5, 0, 0.5], ["Er", "3b", 0, 0, 0.5], ["S", "6c", 0, 0, 0.2451], ["S", "18h", 0.1624, 0.8376, 0.577]], "relaxed_in": "r²SCAN", "starting_structure": "a calculated one from the Alexandria database"}, "ground_state": {"method": "r²SCAN", "program": "our DFT code", "energy_above_hull_meV_per_atom": 5, "band_gap_eV": 2.54, "magnetic_order_without_4f_moments": "none"}, "run_times": {"this_property": ["Our DFT code, HSE06 single point with band energies (16 atoms, 3×3×3 k-mesh, bands at 3 k-points): 82 s on 16 vCPUs (Intel Xeon)."]}}